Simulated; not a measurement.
{"formula": "BaReO4", "space_group": "I4_1/a", "property": "electric field gradients and quadrupole couplings", "method": {"name": "r²SCAN", "program": "dft", "known_error": "In our tests on 74 crystals, none a known magnet or with a U, 83 quadrupole couplings lay typically 10% from the measured ones, but small ones can be far off, and in four salts with nearly degenerate d orbitals Fe's Mössbauer splittings were mostly 1.6 to 3 times too large."}, "notes": ["The gradients are for atoms at rest. Vzz is the tensor's principal value of largest size. A coupling is the size of eQVzz/h, for the isotope's tabulated quadrupole moment Q (Stone, IAEA, INDC(NDS)-0833, 2021). The gradients are calculated with harder PAW data than usual, which can change the gradients at elements other than Re by about a tenth.", "Spin–orbit coupling is left out, which can move the gradients at and beside Re. In our tests it moved some heavy elements' by next to nothing, and Bi's in Bi₂Se₃ by over half.", "The gradients are those of the magnetic state, whose order, uneven filling of the orbitals or slight distortion can give a site a gradient or an asymmetry that the structure's symmetry forbids. Where it makes a site's atoms differ, the largest is given. An NQR line leaves out the hyperfine field of that order, which would split it.", "The remaining notes are on the crystal's structure and ground state.", "The magnetic orders were compared without spin–orbit coupling, which is strong on Re, and can change which is lowest.", "r²SCAN can choose the wrong magnetic order, or give one to a crystal that really has none."], "caution": "Some of these results are doubtful; see the notes after them.", "values": {"sites": {"Ba": {"Vzz_1e21_V_per_m2": -2.48, "asymmetry": 0.03, "isotope": "137Ba", "quadrupole_coupling_size_MHz": 14.2, "highest_NQR_line_MHz": 7.09}, "Re": {"Vzz_1e21_V_per_m2": 6.26, "asymmetry": 0.01, "Vzz_axis": "along c", "isotope": "187Re", "quadrupole_coupling_size_MHz": 294, "highest_NQR_line_MHz": 88.1}, "O": {"Vzz_1e21_V_per_m2": 4.76, "asymmetry": 0.86, "isotope": "17O", "quadrupole_coupling_size_MHz": 2.95, "highest_NQR_line_MHz": 0.798}}}, "structure": {"origin_choice": 2, "cell": {"a": 5.698, "c": 12.553}, "sites": [["Ba", "4a", 0, 0.25, 0.125], ["Re", "4b", 0, 0.25, 0.625], ["O", "16f", 0.1198, 0.0031, 0.693]], "relaxed_in": "r²SCAN", "starting_structure": "a calculated one, made by putting other elements into a structure from the Materials Project or the Crystallography Open Database and relaxing it with the learned potential PET-OMat"}, "ground_state": {"method": "r²SCAN", "program": "dft", "energy_above_hull_meV_per_atom": 21, "magnetic_order": "antiferromagnetic"}, "notes_on_the_results": {"notes": ["By Löwdin's projections, Re's d orbitals hold 4.71 electrons, and dxy + dx²−y² − (dxz + dyz)/2 − dz² is −0.39, with z along the axis of Vzz. These counts move charge from anions to cations, so they compare only between sites with like neighbours, and to about 0.03 electron. A positive imbalance makes Vzz more positive, but uneven p orbitals, which aren't counted, often outweigh it.", "Where the asymmetry is near 1, Vzz's sign and axis say little.", "The remaining notes are on the crystal's structure and ground state.", "Without a U, the gap in r²SCAN of a compound with moments on an open d shell can be several times too narrow."]}, "run_times": {"this_property": ["r²SCAN single point with electric field gradients (24 atoms, 128 k-points, spin-polarised, 800 eV cutoff): 1.8 min on 16 vCPUs (AMD EPYC).", "r²SCAN single point (24 atoms, 128 k-points, spin-polarised): 2.4 min on 16 vCPUs (Intel Xeon).", "Together these used 67 vCPU-minutes."]}}